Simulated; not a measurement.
{"formula": "K2MoCl6", "space_group": "C2/m", "property": "lattice thermal conductivity", "of": {"temperature_K": 300}, "method": {"name": "harmonic phonons by finite displacements in r²SCAN+U+rVV10", "program": "Our DFT code for the forces and phonopy 4.13 for the interpolation, with our own scripts for the force constants and sums", "known_error": "In our tests of r²SCAN, 11 of 136 crystals with a measured structure had an imaginary mode, and in 7 crystals whose lowest mode was at 20i to 73i cm⁻¹, VASP's lay within 9 cm⁻¹ of it."}, "notes": ["Its magnetic state has less symmetry than its space group, as has any distortion that comes with it, which can split modes, and where it makes two kinds of one named point, the softer is listed.", "Wavevectors q are in the reciprocal axes of the conventional cell.", "The remaining notes are on the crystal's structure and ground state.", "A real form can lie above another if it is made at high pressure or temperature. DFT can also misrank two forms, as r²SCAN puts rutile above anatase, and hcp Co above bcc.", "r²SCAN+U+rVV10 can choose the wrong magnetic order, or give one to a crystal that really has none.", "With a U, an order of the d orbitals can distort a crystal far more than it really does."], "caution": "Some of these results are doubtful; see the notes after them.", "structure": {"cell": {"a": 11.759, "b": 6.939, "c": 7.168, "beta": 126.97}, "sites": [["K", "4i", 0.2475, 0, 0.7406], ["Mo", "2a", 0, 0, 0], ["Cl", "4i", 0.2496, 0, 0.2985], ["Cl", "8j", 0.0284, 0.2428, 0.7917]], "relaxed_in": "r²SCAN+U+rVV10 (U = 2.7 eV on Mo)", "starting_structure": "a measured one from the Crystallography Open Database"}, "values": {"conductivity_W_per_m_K": null}, "ground_state": {"method": "r²SCAN+U+rVV10", "program": "our DFT code", "energy_above_hull_meV_per_atom": 8, "magnetic_order": "antiferromagnetic"}, "notes_on_the_results": {"notes": ["No conductivity was calculated, since the Boltzmann equation needs every phonon to be real.", "There are imaginary modes at 8 of the 8 wavevectors that were calculated. The lowest calculated mode is 483i cm⁻¹ at q = (1, 0, 1/2). It has 98% of its kinetic energy on Cl. Cl moves furthest. So the crystal, as calculated, would distort at 0 K. But the noise in the force constants is put at 0.27 eV/Å², far above the usual. With a Hubbard U that can mean that the slightest shifts rearrange the electrons, so that the forces aren't proportional to them. The size of that frequency then means little.", "With a Hubbard U, so large an imaginary mode, beside unusually noisy force constants, may mean that the electrons' calculated state is itself unstable, or nearly so, to an order of charges or orbitals that its cell or symmetry leaves out. It then doesn't show that the real crystal distorts. So none of its frequencies counts as a value.", "Its d or f orbitals are ordered, and how its modes split depends on which of their states the search found.", "The remaining notes are on the crystal's structure and ground state.", "The crystal's relaxation began in space group Fm-3m with 9 atoms in the primitive cell, and didn't keep that symmetry.", "The crystal lies 8 meV per atom above another structure of this formula, one from our own calculations in space group I4/m.", "The gap in r²SCAN+U+rVV10 may be too narrow, but a U on Mo or W can also open a gap in a crystal that is really a metal."]}, "run_times": {"this_property": ["Our DFT code, r²SCAN+U+rVV10 single point, 136 runs (spin-polarised): from 33 s (18 atoms, 96 k-points) to 3.9 min (36 atoms, 48 k-points) on 16 vCPUs, summing to 4.1 h.", "Our DFT code, PBEsol+U single point, 4 runs (18 atoms, spin-polarised): from 7 s (12 k-points, light settings) to 19 s (24 k-points) on 4 vCPUs (AMD EPYC), summing to 55 s.", "Our DFT code, PBEsol+U search for the lowest filling of the orbitals, 2 runs (18 atoms, spin-polarised, light settings): 14 s (9 k-points) and 85 s (8 k-points) on 4 vCPUs (AMD EPYC).", "Our DFT code, PBEsol+U relaxation, 3 runs (18 atoms, spin-polarised): from 15 s (24 k-points, 3 steps) to 26 s (90 k-points, 2 steps) on 16 vCPUs (AMD EPYC), summing to 67 s.", "Our DFT code, PBEsol+U single point with band energies, 2 runs (18 atoms, 90 k-points, spin-polarised): 27 s (bands at 45 k-points) and 35 s (bands at 89 k-points) on 16 vCPUs (AMD EPYC).", "Our DFT code, PBEsol+U DFPT permittivity and Born charges with their ground state (18 atoms, 60 k-points, further k-points of its own for the field's response, spin-polarised): 76 s on 16 vCPUs (AMD EPYC).", "phonopy, phonon spectrum and thermal properties from given force constants (9 atoms): 4 s on 4 vCPUs (Intel Xeon).", "phonopy, phonon density of states from given force constants (9 atoms): 2 s on 4 vCPUs (Intel Xeon).", "Together these used 67 vCPU-hours."]}}